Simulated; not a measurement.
{"formula": "Sc5Rh2PdIn2", "space_group": "P4/mbm", "property": "electric field gradients and quadrupole couplings", "method": {"name": "r²SCAN", "program": "dft", "known_error": "In our tests on 74 crystals, 83 quadrupole couplings of various elements lay typically 10% from the measured ones, and within 25% four times in five, though small ones can be far off."}, "notes": ["The gradients are for atoms at rest. Vzz is the tensor's principal value of largest size. A coupling is the size of eQVzz/h, for the isotope's tabulated quadrupole moment Q (Stone, IAEA, INDC(NDS)-0833, 2021). A site's number counts its element's sites in the structure's order.", "Spin–orbit coupling is left out, which can move the gradients at and beside In. In our tests it moved some heavy elements' by next to nothing, and Bi's in Bi₂Se₃ by over half."], "caution": "Some of these results are doubtful; see the notes after them.", "values": {"sites": {"Sc1": {"Vzz_1e21_V_per_m2": 4.79, "asymmetry": 0.0, "isotope": "45Sc", "quadrupole_coupling_size_MHz": 25.5, "highest_NQR_line_MHz": 5.46}, "Sc2": {"Vzz_1e21_V_per_m2": 4.13, "asymmetry": 0.31, "isotope": "45Sc", "quadrupole_coupling_size_MHz": 22.0, "highest_NQR_line_MHz": 4.66}, "Rh": {"Vzz_1e21_V_per_m2": -9.05, "asymmetry": 0.68}, "Pd": {"Vzz_1e21_V_per_m2": null}, "In": {"Vzz_1e21_V_per_m2": -5.66, "asymmetry": 0.68, "Vzz_axis": "at right angles to c (towards a neighbouring Rh)", "isotope": "115In", "quadrupole_coupling_size_MHz": 106, "highest_NQR_line_MHz": 16.9}}}, "structure": {"cell": {"a": 10.978, "c": 3.351}, "sites": [["Sc", "2c", 0, 0.5, 0.5], ["Sc", "8j", 0.0721, 0.1973, 0.5], ["Rh", "4g", 0.3662, 0.8662, 0], ["Pd", "2a", 0, 0, 0], ["In", "4g", 0.1722, 0.6722, 0]], "relaxed_in": "r²SCAN", "starting_structure": "a calculated one from the Alexandria database"}, "ground_state": {"method": "r²SCAN", "program": "dft", "energy_above_hull_meV_per_atom": 111, "magnetic_order": "none"}, "notes_on_the_results": {"notes": ["In 10²¹ V/m², Vzz comes out as −2.31 (asymmetry 0.00) at Pd. That isn't given as a value, since it changes much with the k-points.", "By Löwdin's projections, In's p orbital along the axis of Vzz holds 0.91 electrons, and the two across it 0.85 each on average. These counts move charge from anions to cations, so they compare only between sites with like neighbours, and to about 0.03 electron. In our tests an imbalance of under 0.2 electron followed the gradient poorly.", "At Sc1, Sc2 and Rh, a coarser mesh of k-points may change the gradient by up to a quarter, or by 0.04 × 10²¹ V/m² where it is small."]}, "run_times": {"this_property": ["r²SCAN single point with electric field gradients, 2 runs (20 atoms): 21 s (256 k-points) and 31 s (500 k-points) on 16 vCPUs (Intel Xeon).", "r²SCAN single point (20 atoms, 256 k-points): 36 s on 16 vCPUs (Intel Xeon).", "Together these used 23 vCPU-minutes."]}}